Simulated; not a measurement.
{"formula": "SrRuO3", "space_group": "C222_1", "property": "vacancy", "of": {"defect": "O vacancy", "site": ["O", "8c", 0.2368, 0.4104, 0.7231], "charge": 0}, "method": {"name": "r²SCAN supercell, relaxed in a fixed cell", "program": "dft", "known_error": "In 25 pure metals the vacancy's energy was 0.3 eV from the measured one on average and up to 1.1 eV off, and O's in twelve oxides 0.8 eV and up to 1.9; no alloy or metallic compound was checked, and of magnetic compounds only two oxides, whose O vacancies were 0.3 and 0.9 eV too high."}, "notes": ["It is in an antiferromagnetic supercell of 60 atoms that repeats every 9.4 Å.", "In the compound the chemical potential of O is at most its element's, and wherever it is lower, the vacancy costs less by as much.", "An element's sites are numbered in the order in which the structure lists them.", "The remaining notes are on the crystal's structure and ground state.", "Without a U, r²SCAN can turn an insulating oxide or halide with moments into a metal.", "r²SCAN can give a metal moments that are too large, or that the real one lacks, and can choose the wrong order."], "caution": "The crystal's structure or ground state is in some doubt; see the notes after the results.", "structure": {"cell": {"a": 5.597, "b": 9.635, "c": 9.388}, "sites": [["Sr", "4a", 0.0328, 0, 0], ["Sr", "4b", 0, 0.3454, 0.25], ["Ru", "8c", 0.0365, 0.3309, 0.8828], ["O", "4a", 0.5765, 0, 0], ["O", "4b", 0, 0.8308, 0.25], ["O", "8c", 0.1731, 0.2492, 0.4723], ["O", "8c", 0.2368, 0.4104, 0.7231]], "relaxed_in": "r²SCAN", "starting_structure": "a calculated one from the Open Quantum Materials Database"}, "values": {"formation_energy_with_its_atom_put_in_its_element_eV": 3.32, "the_same_with_no_atom_moved_eV": 3.73, "element_as": "O₂ molecules", "change_of_net_moment_muB": 0.4}, "ground_state": {"method": "r²SCAN", "program": "dft", "energy_above_hull_meV_per_atom": 27, "magnetic_order": "antiferromagnetic"}, "notes_on_the_results": {"notes": ["Of the sites that DFT relaxed, the cheapest is O4.", "Relaxing moves the nearest atoms: 2 Ru by 0.03 to 0.19 Å inwards.", "A learned potential (PET-OMat) gave DFT its first guesses, and found no other low minimum by pushing the atoms around this vacancy. From the undistorted crystal, DFT reached the same energy. Also relaxed: O2, at the same energy (its largest move is O's 0.27 Å); O3, 0.71 eV higher (its largest move is O's 0.48 Å and its shortest new contact is Ru–Ru at 3.29 Å); O1, 0.74 eV higher (its largest move is Ru's 0.32 Å and its shortest new contact is Ru–Ru at 3.30 Å). Part of that comparison is only on the relaxation's coarser k-points.", "The remaining notes are on the crystal's structure and ground state.", "The crystal lies 27 meV per atom above another structure of this formula, one from the Materials Project in space group Pnma.", "The ground state leaves out spin–orbit coupling, which is strong on Ru, and can change or remove the moments, and with them the order and any gap."]}, "run_times": {"this_property": ["The learned potential PET-OMat, relaxations of a supercell with a vacancy (59 atoms, 4 defect positions): 1.9 min on 16 vCPUs (AMD EPYC).", "r²SCAN relaxation in a fixed cell, 8 runs (3×3×3 k-mesh, spin-polarised): from 2.3 min (59 atoms, 7 steps) to 6.5 min (59 atoms, 13 steps) on 16 vCPUs (AMD EPYC), summing to 28 min.", "r²SCAN single point, 7 runs (spin-polarised): from 17 s (20 atoms, 81 k-points) to 2.9 min (59 atoms, 3×3×3 k-mesh) on 16 vCPUs, summing to 12 min.", "r²SCAN single point, 2 runs (59 atoms, 200 k-points, spin-polarised): 4.9 to 7.0 min each on 32 vCPUs (AMD EPYC).", "r²SCAN single point (60 atoms, 200 k-points, spin-polarised): 9.2 min on 16 vCPUs (AMD EPYC).", "Together these used 20 vCPU-hours.", "Its runs, timed or not, include those on the perfect crystal, but not any shared ones behind its element's energy."]}}